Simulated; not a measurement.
{"formula": "In2AsP", "space_group": "I-42d", "property": "effective masses", "method": {"name": "r²SCAN+rVV10 without spin–orbit coupling or phonons, as the bare bands' conductivity masses, averaged over each edge's carriers at 300 K", "program": "The DFT code and BoltzTraP2 26.3.1", "known_error": "In our tests against HSE06 with spin–orbit coupling, r²SCAN's mean masses were 8% off for the electrons of 12 semiconductors and 13% off for the holes of nine, which were mostly too light."}, "notes": ["A carrier's mass is the harmonic mean over directions.", "The distance to the next band is the least at one k-point, among the states within 0.1 eV of the edge.", "Spin–orbit coupling on its heavy atoms can change the masses markedly."], "caution": "The crystal's structure or ground state is in some doubt; see the notes after the results.", "values": {"electron_mass_mₑ": 0.05, "electron_masses_by_direction_mₑ": {"in the ab plane": 0.051, "along c": 0.05}, "electron_density_of_states_mass_mₑ": 0.046, "effective_density_of_conduction_states_at_300_K_per_cm3": 2.4e+17, "conduction_bottom_at": "Γ", "distance_to_the_next_conduction_band_eV": 1.17, "hole_mass_mₑ": 0.46, "hole_masses_by_direction_mₑ": {"in the ab plane": 0.46, "along c": 0.45}, "hole_density_of_states_mass_mₑ": 1.1, "effective_density_of_valence_states_at_300_K_per_cm3": 3e+19, "valence_top_at": "Γ", "distance_to_the_next_valence_band_eV": 0.0}, "structure": {"cell": {"a": 5.984, "c": 11.958}, "sites": [["In", "8d", 0.2606, 0.25, 0.125], ["As", "4a", 0, 0, 0], ["P", "4b", 0, 0, 0.5]], "relaxed_in": "r²SCAN+rVV10", "starting_structure": "a calculated one from the Alexandria database"}, "ground_state": {"method": "r²SCAN+rVV10", "program": "dft", "energy_above_hull_meV_per_atom": 2, "magnetic_order": "none"}, "notes_on_the_results": {"notes": ["The remaining notes are on the crystal's structure and ground state.", "At its size, the gap in r²SCAN+rVV10 is typically 20 to 40% too narrow, by our tests, and can be under half the real one."]}, "run_times": {"this_property": ["r²SCAN+rVV10 single point with band energies (8 atoms, 147 k-points, bands at 30 k-points): 21 s on 4 vCPUs (AMD EPYC).", "r²SCAN+rVV10 single point with band energies, 5 runs (8 atoms, 147 k-points): from 13 s (bands at 253 k-points) to 33 s (bands at 320 k-points) on 16 vCPUs, summing to 91 s.", "BoltzTraP2, band interpolation and Boltzmann transport (8 atoms, 4 bands, 625 irreducible k-points): 14 s on 4 vCPUs (AMD EPYC).", "Together these used 27 vCPU-minutes."]}}